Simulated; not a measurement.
{"formula": "Ga27As26N", "space_group": "P1", "property": "point defect", "of": {"defect": "C on N's site"}, "method": {"name": "r²SCAN supercell at one k-point, searched from several starting structures in PBEsol, relaxed in VASP, given its energies by single points in our DFT code, corrected for its size, and set against HSE06's band edges", "program": "VASP 6.6.1 for the supercells' structures, with our DFT code for their energies, our DFT code for the band edges and the permittivity, and pydefect 0.10.1 for the correction", "known_error": "Twenty-four acceptors' levels were 0.26 eV from measured ones on average, and mostly too deep; formation energies were 0.5 eV off for Schottky and Frenkel pairs, nearly all in halides, and a like calculation of neutral oxygen vacancies was 0.8 eV off. All those tests but the oxygen vacancies' had VASP's energies for the supercells, and not our DFT code's. The cells weren't relaxed again in our DFT code, which would usually change the energies only slightly."}, "notes": ["Charges from +1 to −1 were calculated, in a supercell of 108 atoms whose images lie 13.8 Å apart. There, at one mean-value k-point, away from Γ, VASP relaxed ten defect structures with PBEsol, and then, with r²SCAN, the best at each charge that the defect held. A relaxation stops, often at its first step in the second functional, once it is predicted to gain under 4 meV more in the first or 8 meV in the second, and that gain is counted. One that runs out of steps may have up to 50 meV left. The size correction (after Kumagai and Oba) uses a static permittivity of 14.1.", "But for a few atoms, the crystal's cell is nearly 27 copies of a smaller one. The smaller cell's bands and phonon branches are folded into this one's zone, so a gap may be direct, or a state or mode lie at Γ, only by that folding.", "Only the nearest neighbours are listed, so longer bonds may be left out."], "caution": "Some of these results are doubtful; see the notes after them.", "structure": {"cell": {"a": 6.882, "b": 13.181, "c": 14.335, "alpha": 67.9, "beta": 85.42, "gamma": 85.01}, "sites": [["Ga", "1a", 0, 0, 0], ["Ga", "1a", 0.0177, 0.1609, 0.4059], ["Ga", "1a", 0.0405, 0.0774, 0.6989], ["Ga", "1a", 0.1148, 0.2237, 0.1156], ["Ga", "1a", 0.1475, 0.2975, 0.8168], ["Ga", "1a", 0.1812, 0.3713, 0.5194], ["Ga", "1a", 0.2198, 0.4449, 0.2231], ["Ga", "1a", 0.2599, 0.5225, 0.9256], ["Ga", "1a", 0.2938, 0.5942, 0.6295], ["Ga", "1a", 0.3386, 0.6636, 0.334], ["Ga", "1a", 0.3704, 0.7435, 0.0373], ["Ga", "1a", 0.4067, 0.8224, 0.7366], ["Ga", "1a", 0.4372, 0.8952, 0.4421], ["Ga", "1a", 0.482, 0.9686, 0.1477], ["Ga", "1a", 0.5194, 0.041, 0.8449], ["Ga", "1a", 0.573, 0.1292, 0.5289], ["Ga", "1a", 0.605, 0.1901, 0.2831], ["Ga", "1a", 0.6293, 0.2587, 0.9705], ["Ga", "1a", 0.6667, 0.3339, 0.6692], ["Ga", "1a", 0.7044, 0.3786, 0.3759], ["Ga", "1a", 0.7416, 0.4822, 0.0754], ["Ga", "1a", 0.7755, 0.5571, 0.7779], ["Ga", "1a", 0.8087, 0.6281, 0.4793], ["Ga", "1a", 0.8485, 0.6998, 0.1887], ["Ga", "1a", 0.8888, 0.7797, 0.8882], ["Ga", "1a", 0.9213, 0.8525, 0.5898], ["Ga", "1a", 0.9612, 0.9253, 0.2972], ["As", "1a", 0.0252, 0.804, 0.0298], ["As", "1a", 0.0615, 0.8817, 0.7291], ["As", "1a", 0.0897, 0.9627, 0.4333], ["As", "1a", 0.1371, 0.0294, 0.1391], ["As", "1a", 0.1745, 0.1032, 0.8408], ["As", "1a", 0.2103, 0.1797, 0.5378], ["As", "1a", 0.2466, 0.2488, 0.259], ["As", "1a", 0.2868, 0.3262, 0.9562], ["As", "1a", 0.3226, 0.3991, 0.6586], ["As", "1a", 0.368, 0.4664, 0.363], ["As", "1a", 0.3983, 0.5482, 0.066], ["As", "1a", 0.4342, 0.6257, 0.7666], ["As", "1a", 0.4671, 0.6983, 0.4716], ["As", "1a", 0.5096, 0.7718, 0.1768], ["As", "1a", 0.5456, 0.8452, 0.8783], ["As", "1a", 0.5833, 0.927, 0.577], ["As", "1a", 0.6216, 0.9983, 0.2883], ["As", "1a", 0.6572, 0.0671, 0.9875], ["As", "1a", 0.6947, 0.1435, 0.6832], ["As", "1a", 0.7669, 0.2855, 0.1136], ["As", "1a", 0.8032, 0.3612, 0.8104], ["As", "1a", 0.836, 0.4308, 0.5079], ["As", "1a", 0.8742, 0.5021, 0.2193], ["As", "1a", 0.9155, 0.5848, 0.917], ["As", "1a", 0.9494, 0.6567, 0.6188], ["As", "1a", 0.9932, 0.7295, 0.3248], ["N", "1a", 0.7264, 0.2146, 0.3984]], "relaxed_in": "r²SCAN", "starting_structure": "a calculated one from the Open Quantum Materials Database"}, "values": {"host_band_gap_eV": 1.07, "stable_charges": [0, -1], "transition_levels": [{"charges": "0/-1", "above_valence_band_eV": 0.02, "below_conduction_band_eV": 1.04, "kind": "shallow acceptor"}], "formation_energy_with_fermi_level_at_valence_band_top_eV": {"0": 0.48, "-1": 0.5}, "formation_energy_with_fermi_level_in_mid_gap_eV": -0.03, "growth_for_these_energies": {"favours_the_defect": "most", "chemical_potentials_from_elements_at_0_K_eV": {"C": 0.0, "N": -1.31}, "in_equilibrium_with": ["the phases into which the crystal would decompose, in its place", "elemental C", "elemental Ga", "solid GaN from the Materials Project"]}}, "ground_state": {"method": "r²SCAN", "program": "our DFT code", "energy_above_hull_meV_per_atom": 28, "magnetic_order": "none"}, "notes_on_the_results": {"notes": ["Aligned by the mean electrostatic potential, HSE06's valence-band top lies 0.16 eV below r²SCAN's, and its conduction-band bottom 0.25 eV above r²SCAN's, whose gap is 0.65 eV with the supercell's settings. Unless it is said below, a deep level stays put while those edges move, so its depth changes by that edge's shift.", "The formation energies and levels are from single points in our DFT code with r²SCAN, at the same k-point, on the structures that VASP relaxed: the perfect cell's and the defect's at charges of +1, 0 and −1. The elements' energies are our DFT code's too, as the chemical potentials are. The structures, the spins, the orbitals that decide which states count and the band masses are VASP's. So are r²SCAN's own gap and band edges above.", "The level (0/−1) is shallow: no deeper state of its hole was found by a search that began in PBEsol, and a hydrogen-like model with a calculated band mass of 0.35 free-electron masses binds it by roughly 0.024 eV.", "At a charge of −1, it has 4 Ga at 2.04 Å, where N had 4 Ga at 2.05 Å.", "These energies put the crystal 28 meV per atom above its competing phases of other formulas, which is within the functional's error, so it is taken as level with them, which narrows the chemical potentials' range or fixes them.", "With the Fermi level at the valence-band top, the formation energy is 6.53 eV at a charge of +1. By these runs that charge is never stable, and in a larger cell the defect may not keep it.", "N₂ is taken as no richer than at 1000 K and 1 bar, and all else is at 0 K. With the Fermi level less than 0.57 eV below the conduction-band bottom its energy is below zero, so it would form until it had pushed the Fermi level back.", "The remaining notes are on the crystal's structure and ground state.", "At its size, the gap in r²SCAN is typically 20 to 40% too narrow, by our tests, and can be under half the real one."]}, "run_times": {"this_property": ["Our DFT code, r²SCAN single point, 5 runs: from 3.2 min (54 atoms, 12 k-points) to 10 min (108 atoms, 1 k-point, spin-polarised) on 4 vCPUs (Intel Xeon), summing to 27 min.", "Our DFT code, HSE06 single point (54 atoms, 4 k-points): 11 min on 32 vCPUs (AMD EPYC).", "Our DFT code, r²SCAN single point with band energies (54 atoms, 20 k-points, bands at 4 k-points): 61 s on 16 vCPUs (AMD EPYC).", "Our DFT code, r²SCAN DFPT Γ-point phonons, permittivity and Born charges with their ground state (54 atoms, 36 k-points, further k-points of its own for the field's response): 2.4 h on 16 vCPUs (AMD EPYC).", "pydefect, finite-size charge corrections, 9 runs: 2 to 3 s each on 4 vCPUs, summing to 19 s.", "Its runs, timed or not, include those on the perfect crystal, and any on an element, but not those behind its hull of competing phases."]}}